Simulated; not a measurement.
{"formula": "NiSi", "space_group": "Pm-3m", "property": "lattice thermal conductivity", "of": {"temperature_K": 300}, "method": {"name": "the phonons' Boltzmann equation with three-phonon, four-phonon and isotope scattering but none by electrons, and wave-like tunnelling between branches, on forces from r²SCAN", "program": "The DFT code, phono3py 4.13 and FourPhonon 1.3, with our own scripts for the force constants", "known_error": "In our tests near 300 K, some in PBEsol, crystals that were too anharmonic for this method or had imaginary modes came out at 0.3 to 4 times the measured value."}, "notes": ["In r²SCAN the crystal has no gap, or one of under 0.1 eV. Heat that electrons carry, which is most of a good metal's, is left out, and so is their scattering of phonons. In our test, InAs, InSb and black phosphorus, whose calculated gaps are under 0.1 eV, came within 13% of their measured conductivities. Cu, TiC and θ-TaN came within 15% of the lattice's part in published calculations that have that scattering, but W was 4 times as high. Al was about 2 to 3.5 times as high as published even without it. TiN, HfN, TaC and NbC, which were checked for their high values, were 4 to 9 times as high as published lattice parts.", "The supercells' electrons are smeared by 0.2 eV, which weakens any anomaly that comes from the Fermi surface.", "Wavevectors q are in the reciprocal axes of the conventional cell."], "caution": "Some of these results are doubtful; see the notes after them.", "values": {"conductivity_W_per_m_K": null}, "structure": {"cell": {"a": 2.8}, "sites": [["Ni", "1a", 0, 0, 0], ["Si", "1b", 0.5, 0.5, 0.5]], "relaxed_in": "r²SCAN", "starting_structure": "a calculated one from the Materials Cloud three-dimensional crystals database, as copied in the data set Massive Atomic Diversity"}, "ground_state": {"method": "r²SCAN", "program": "dft", "energy_above_hull_meV_per_atom": 239, "magnetic_order": "none"}, "notes_on_the_results": {"notes": ["The conductivity isn't settled, since at 300 K the calculated widths of its phonons are on average 17.9% of their frequencies, counting none as over 100%, and we trust this perturbation theory only up to 8%. The fitted force constants give no imaginary phonon.", "The solution itself came to 1.88 W/(m K), as a mean over directions. That and the figures below may be far off, and count as no values. In our tests, crystals that were too anharmonic mostly came out at 0.4 to 0.9 times their measured conductivities, but CuI at 4 times. The force constants were fitted to the forces in 72 randomly displaced supercells, without the long-range forces of Born charges, which need a gap.", "The heat capacity is 3.43 MJ/(m³ K). In displacements as large as classical thermal motion's, the cubic forces are 26% of the harmonic ones. The strongest bonds set that figure, which says little of a loosely held atom. Over all the modes, most of which carry little heat, the phonons' widths are on average 17.9% of their frequencies. Four-phonon collisions make 15% of the scattering of those that carry the heat.", "Half of the heat is carried by phonons below 96 cm⁻¹, and nine tenths below 265, in a spectrum that reaches 372 and whose widest gap runs from 177 to 242. Half is carried by free paths of over 1.1 nm, in modes that hold 7.4% of the heat capacity. Half is carried by phonons that are faster than 3.2 km/s, and half by those that live longer than 0.40 ps. These medians follow whichever modes still carry the heat, so more scattering can raise them.", "By frequency, in steps of 50 cm⁻¹ from zero, the shares of the heat are 16, 39, 30, 4, 0 and 7%, with 4% above 300. By branch, counted from the lowest at each wavevector, they are 28, 36, 25, 2, 6 and 4%.", "These are the 8 modes with the largest shares of the heat on this mesh of 9,261 wavevectors, each with its number of equivalent wavevectors, its frequency, speed and lifetime, and their joint share: branch 3 at q = (1/21, 1/21, 0), ×12, 50 cm⁻¹, 5.8 km/s, 4.4 ps, 3.5%; branch 3 at q = (1/21, 0, 0), ×6, 34 cm⁻¹, 5.7 km/s, 6.8 ps, 3.0%; branch 3 at q = (1/21, 1/21, 1/21), ×8, 62 cm⁻¹, 5.8 km/s, 3.9 ps, 1.8%; branch 3 at q = (2/21, 1/21, 1/21), ×24, 82 cm⁻¹, 5.1 km/s, 1.8 ps, 1.7%; branch 3 at q = (2/21, 1/21, 0), ×24, 74 cm⁻¹, 5.1 km/s, 1.6 ps, 1.5%; branch 2 at q = (1/21, 1/21, 0), ×12, 24 cm⁻¹, 3.0 km/s, 5.0 ps, 1.1%; branch 2 at q = (2/21, 1/21, 0), ×24, 37 cm⁻¹, 3.0 km/s, 2.9 ps, 1.0%; branch 3 at q = (2/21, 2/21, 1/21), ×24, 98 cm⁻¹, 4.7 km/s, 1.3 ps, 1.0%. The modes nearest Γ also stand for the longer waves that the mesh misses, so their shares, and those of the lowest frequencies, depend on the mesh. The four-phonon rates are sampled at random, so the lifetime and share of a mode that is scattered mostly that way can be far off.", "It would be 17% higher without four-phonon scattering, the same with one isotope of each element, and 2% lower by relaxation times, which treat every collision as resisting the flow. Tunnelling between modes gives 13% of it, or 0.24 W/(m K), which is left out of the shares of the heat above. Our own correction for the longest sound waves, which phono3py's mesh samples poorly, gives 4% of the conductivity. In grains of 100 nm, whose walls scatter every phonon, it is 1.80 W/(m K), or 96% as much. Of the heat in those grains, tunnelling aside, half is carried below 97 cm⁻¹ and nine tenths below 268, and the lowest three branches carry 88%. Tunnelling isn't calculated again for the mean values without four-phonon scattering, with one isotope of each element and in grains, but is held at 0.24 W/(m K).", "By the fitted force constants, the lowest optical mode at Γ is 242 cm⁻¹, with 68% of its kinetic energy on Si and 32% on Ni; and the lowest mode of the waves that double the cell, at M, is 45 cm⁻¹, with 76% of its kinetic energy on Ni and 24% on Si.", "At 300 K its phonons are strongly damped. Heat then also shifts their frequencies, which is left out, and can change the value by a third or more.", "A separate calculation of its harmonic spectrum, by frozen waves, found no imaginary mode at its own wavevectors.", "The remaining notes are on the crystal's structure and ground state.", "The crystal lies 239 meV per atom above another structure of this formula, a measured one (COD 2300558) in space group Pnma."]}, "run_times": {"this_property": ["Drawing of randomly displaced supercells: 1 s on 4 vCPUs (Intel Xeon).", "r²SCAN single point, 64 runs: from 10 s (20 atoms, 80 k-points) to 39 s (30 atoms, 120 k-points) on 16 vCPUs, summing to 17 min.", "r²SCAN single point, 12 runs: from 18 s (18 atoms, 4×4×4 k-mesh) to 25 s (20 atoms, 4×4×4 k-mesh) on 4 vCPUs (AMD EPYC), summing to 4.5 min.", "phono3py and FourPhonon, phonon Boltzmann transport with three-phonon scattering and randomly sampled four-phonon processes, after a fit of force constants to given forces (2 atoms, 9,261 three-phonon q-points): 2.8 min on 16 vCPUs (AMD EPYC).", "Together these used 5.6 vCPU-hours."]}}